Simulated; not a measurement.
{"formula": "Ag6NiF12", "space_group": "R-3", "property": "relaxed structure and formation energy", "method": {"name": "r²SCAN+U (U = 2.4 eV on Ni)", "program": "dft", "known_error": "On oxides and halides with a U in our tests, it missed measured formation enthalpies by 0.03 eV per atom and volumes by 1% on average. Its competing phases and elements may have used any of our builds. Put on one zero, their energies agreed within 0.13 meV per atom in nine of ten, but about one magnetic run in fifty ended in another state."}, "notes": ["The hull is built from a list of measured and predicted phases of these elements, in the same method. Most of those were relaxed by a learned potential and then loosely by DFT, which in a few left the potential's cell as it was.", "The energies of the metals with a U, and of O₂, F₂ and Cl₂, each have a shift that is fitted to measured formation enthalpies.", "In our tests on fluorides of Cr and Co, the method favoured the metal's higher valence by about 0.2 eV per metal atom, which bears on the energy above the hull.", "The states at the Fermi level are averaged over about 0.1 eV.", "A label such as F1 counts that element's sites, in the structure's order.", "The formation energy is relative to fcc Ag, Ni's fitted energy and F₂'s fitted energy.", "Our list of phases has no other structure of this formula, so none was compared.", "r²SCAN+U can choose the wrong magnetic order, or give one to a crystal that really has none."], "caution": "Some of these results are doubtful; see the notes after them.", "structure": {"cell": {"a": 10.104, "c": 9.097}, "sites": [["Ag", "18f", 0.0541, 0.2556, 0.657], ["Ni", "3a", 0, 0, 0], ["F", "18f", 0.0453, 0.1822, 0.8823], ["F", "18f", 0.0207, 0.2393, 0.4096]], "relaxed_in": "r²SCAN+U (U = 2.4 eV on Ni)", "before_relaxation": {"source": "a calculated one from the Alexandria database", "space_group": "R-3", "cell": {"a": 10.066, "c": 9.68}, "sites": [["Ag", "18f", 0.0465, 0.261, 0.6623], ["Ni", "3a", 0, 0, 0], ["F", "18f", 0.0159, 0.1783, 0.8873], ["F", "18f", 0.0167, 0.2208, 0.3906]]}}, "values": {"formation_energy_eV_per_atom": -1.45, "energy_above_hull_meV_per_atom": 14, "band_gap_eV": 0.0, "states_at_fermi_level_per_eV_per_atom": 0.36, "unenhanced_sommerfeld_coefficient_mJ_per_K2_per_mol_of_atoms": 0.85, "density_g_per_cm3": 5.78, "volume_Å3_per_atom": 14.11, "magnetic_order": "ferrimagnetic", "kind_of_order_is_decided_in_this_method": true, "net_moment_μB_per_formula_unit": 2.0, "dimensions_of_bonding": 3, "is_polar": false, "nearest_neighbours_Å": {"Ni–F": 1.98, "Ag–F": 2.17}, "neighbours": {"Ag": "7 F (4 at 2.17 to 2.27 and 3 at 2.61 to 2.66 Å)", "Ni": "6 F at 1.98 Å [NiF₆ octahedron, angles 87 to 93°]", "F1": "1 Ni at 1.98 Å and 3 Ag (1 at 2.17, 1 at 2.61 and 1 at 2.62 Å)", "F2": "4 Ag (3 at 2.17 to 2.27 and 1 at 2.66 Å)"}, "shortest_distances_of_other_pairs_Å": {"Ag–Ag": 3.64, "Ag–Ni": 3.67}, "lowest_mixture_of_other_formulas": [{"formula": "AgF2", "space_group": "Pbca", "share_of_atoms": 0.553, "formation_energy_eV_per_atom": -1.342, "structure_is_from": "the Materials Project"}, {"formula": "AgNiF3", "space_group": "I4/mcm", "share_of_atoms": 0.263, "formation_energy_eV_per_atom": -1.866, "structure_is_from": "our own calculations"}, {"formula": "Ag3F4", "space_group": "I-42d", "share_of_atoms": 0.184, "formation_energy_eV_per_atom": -1.253, "structure_is_by_analogy": true}], "energy_above_that_mixture_meV_per_atom": 14}, "notes_on_the_results": {"notes": ["DFT reaches this structure both by itself and after a learned potential has taken the relaxation's first steps. No distortion of lower symmetry was looked for, except any that an order of spins or orbitals brings, so the crystal may be unstable against one.", "Through its 7 F, Ag shares edges with 8 Ag and 1 Ni, and corners with 2 Ag and 1 Ni. Through its 6 F, Ni shares edges with 6 Ag, and corners with 6 Ag.", "The relaxed crystal is itself among the listed phases, one from Alexandria.", "Occupations of the d shells' natural orbitals, out of 1 for each spin, with U = 2.4 eV on Ni: Ni, majority 1.00 × 2, 0.99, 0.96 × 2 and minority 1.00 × 3, 0.12 × 2.", "The electrons with a U may settle in several states, and this is the lowest that a search found in this cell.", "The crystal comes out as a metal with its U, which suits insulators: a U favours moments, and an order of charges or orbitals that would open a gap can be missed."]}, "run_times": {"relaxation_and_ground_state": ["The learned potential PET-OMat, first guess at the structure, which DFT may not use (19 atoms): 9 s on 4 vCPUs (Intel Xeon).", "r²SCAN+U single point, 7 runs (19 atoms): from 13 s (3×3×3 k-mesh, spin-polarised, light settings) to 26 s (54 k-points, spin-polarised) on 4 vCPUs (AMD EPYC), summing to 2.3 min.", "r²SCAN+U single point, 28 runs (spin-polarised): from 8 s (19 atoms, 100 k-points, light settings) to 44 s (19 atoms, 5×5×5 k-mesh, light settings) on 16 vCPUs (AMD EPYC), summing to 12 min.", "r²SCAN+U search for the lowest filling of the orbitals, 3 runs (19 atoms, 3×3×3 k-mesh, spin-polarised, light settings): 26 to 81 s each on 4 vCPUs (AMD EPYC), summing to 3.0 min.", "r²SCAN+U relaxation, 5 runs (19 atoms): from 18 s (54 k-points, spin-polarised, 5 steps) to 66 s (160 k-points, spin-polarised, 13 steps) on 16 vCPUs (AMD EPYC), summing to 2.9 min.", "r²SCAN+U single point with band energies, 2 runs (19 atoms, 325 k-points, spin-polarised): 26 s (bands at 22 k-points) and 43 s (bands at 172 k-points) on 16 vCPUs (AMD EPYC).", "Together these used 4.6 vCPU-hours."]}}